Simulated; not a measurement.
{"formula": "La5Ge2Te2", "space_group": "Cmce", "property": "electric field gradients and quadrupole couplings", "method": {"name": "r²SCAN+rVV10", "program": "dft", "known_error": "In our tests on 74 crystals, 83 quadrupole couplings of various elements lay typically 10% from the measured ones, and within 25% four times in five, though small ones can be far off."}, "notes": ["The gradients are for atoms at rest. Vzz is the tensor's principal value of largest size. A coupling is the size of eQVzz/h, for the isotope's tabulated quadrupole moment Q (Stone, IAEA, INDC(NDS)-0833, 2021). A site's number counts its element's sites in the structure's order.", "Spin–orbit coupling is left out, which can move the gradients at and beside Te. In our tests it moved some heavy elements' by next to nothing, and Bi's in Bi₂Se₃ by over half."], "caution": "Some of these results are doubtful; see the notes after them.", "values": {"sites": {"La1": {"Vzz_1e21_V_per_m2": 10.9, "asymmetry": 0.07, "Vzz_axis": "along a (towards a neighbouring Te)", "isotope": "139La", "quadrupole_coupling_size_MHz": 54.2, "highest_NQR_line_MHz": 11.6}, "La2": {"Vzz_1e21_V_per_m2": -3.7, "asymmetry": 0.74, "Vzz_axis": "towards a neighbouring Te", "isotope": "139La", "quadrupole_coupling_size_MHz": 18.4, "highest_NQR_line_MHz": 3.72}, "Ge": {"Vzz_1e21_V_per_m2": 4.7, "asymmetry": 0.66, "isotope": "73Ge", "quadrupole_coupling_size_MHz": 22.3, "highest_NQR_line_MHz": 3.58}, "Te": {"Vzz_1e21_V_per_m2": -2.26, "asymmetry": 0.77}}}, "structure": {"cell": {"a": 16.033, "b": 8.297, "c": 8.374}, "sites": [["La", "4a", 0, 0, 0], ["La", "16g", 0.1263, 0.1624, 0.339], ["Ge", "8f", 0, 0.1437, 0.6421], ["Te", "8d", 0.2028, 0, 0]], "relaxed_in": "r²SCAN+rVV10", "starting_structure": "a calculated one from the Alexandria database"}, "ground_state": {"method": "r²SCAN+rVV10", "program": "dft", "energy_above_hull_meV_per_atom": 58, "magnetic_order": "none"}, "notes_on_the_results": {"notes": ["At Ge and Te, a coarser mesh of k-points may change the gradient by up to a quarter, or by 0.04 × 10²¹ V/m² where it is small."]}, "run_times": {"this_property": ["r²SCAN+rVV10 single point with electric field gradients, 2 runs (18 atoms): 28 s (180 k-points) and 41 s (320 k-points) on 16 vCPUs (Intel Xeon)."]}}